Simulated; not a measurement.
{"formula": "LaOBr", "space_group": "P4/nmm", "property": "relaxed structure and ground state", "method": {"name": "SCAN", "program": "VASP 6.6.1", "in_general": "The crystal is relaxed with density functional theory in VASP, a plane-wave PAW code, using SCAN, a meta-GGA functional, with spin. DFT starts from a learned potential's guess (PET-MAD or PET-OMat) where that lies near the starting structure, and from the starting structure too where the guess goes far. A few collinear magnetic orders are tried wherever a moment survives, and the relaxation keeps the starting symmetry unless such an order lowers it. All this is at 0 K, for perfectly ordered crystals, without zero-point energy, spin–orbit coupling, a Hubbard U or long-range dispersion forces. VASP gives the energies, forces and stresses, and our own optimiser moves the atoms and the cell, with the stress corrected for the finite cutoff."}, "values": {"volume_Å3_per_atom": 21.61, "density_g_per_cm3": 6.02, "formation_energy_eV_per_atom": -3.317, "band_gap_eV": 4.34, "least_direct_gap_eV": 4.34, "magnetic_order": "none"}, "structure": {"origin_choice": 2, "cell": {"a": 4.13, "c": 7.599}, "sites": [["La", "2c", 0.25, 0.25, 0.1574], ["O", "2a", 0.75, 0.25, 0], ["Br", "2c", 0.25, 0.25, 0.6417]], "relaxed_in": "SCAN", "starting_structure": "a measured one from the Crystallography Open Database", "before_relaxation": {"space_group": "P4/nmm", "origin_choice": 2, "cell": {"a": 4.159, "c": 7.392}, "sites": [["La", "2c", 0.25, 0.25, 0.1622], ["O", "2a", 0.75, 0.25, 0], ["Br", "2c", 0.25, 0.25, 0.6349]]}}, "measured": ["Measured at an unlisted temperature: a = 4.159 Å and c = 7.392 Å (Haeuseler and Jung, Materials Research Bulletin 21, 1291, 1986; COD 1530049). The relaxed volume is 1.4% larger. In the measured cell, the relaxed fractional coordinates put every atom within 0.05 Å of its measured place."], "notes_on_the_results": {"notes": ["Relaxed LaOBr: space group P4/nmm, 6 atoms in the primitive cell, 21.61 Å³ per atom, 6.02 g/cm³", "Neighbours: La has 4 O at 2.39 Å and 5 Br (4 at 3.30 and 1 at 3.68 Å) [1 more Br at 3.92 Å]. O has 4 La at 2.39 Å. Br has 5 La (4 at 3.30 and 1 at 3.68 Å). The shortest La–La distance is 3.78 Å.", "Formation energy: −3.317 eV per atom, from double hcp La (space group P6_3/mmc), O₂ molecules and solid Br₂ (space group Cmce).", "Magnetism: no moments survive from a start with parallel spins.", "Band gap (SCAN): 4.34 eV, direct, at Γ."]}, "run_times": {"this_calculation": ["VASP, SCAN single point, 2 runs (6 atoms): 72 s (150 k-points) and 1.7 min (75 k-points, spin-polarised, light settings) on 4 vCPUs (Intel Xeon).", "The learned potential PET-OMat, finite-difference Hessian to precondition DFT's relaxation (6 atoms): 9 s on 4 vCPUs (Intel Xeon).", "VASP, SCAN relaxation (6 atoms, 75 k-points, 4 steps): 2.7 min on 4 vCPUs (Intel Xeon).", "VASP, SCAN single point with band energies (6 atoms, 64 k-points, bands at 66 k-points): 2.8 min on 4 vCPUs (Intel Xeon).", "Together these used 34 vCPU-minutes."]}}